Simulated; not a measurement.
{"formula": "LaPt3", "space_group": "R-3m", "property": "optical response and colour of a metal", "method": {"name": "r²SCAN", "program": "dft", "known_error": "In our tests on 21 metals, its reflectance near 633 nm missed the measured one by 4 percentage points in the median, but by 19 to 28 in copper, TiN and AuAl₂, and in an earlier test by 38 in VN."}, "notes": ["The spectrum is that of independent particles, without local fields or spin–orbit coupling. The free electrons' damping isn't calculated, but taken as 0.1 eV. The transitions between bands are smeared by 0.1 eV, and their lifetimes, which would smooth peaks and dips, are left out.", "A reflectance is a flat surface's at normal incidence, and the colour is that of its mirror reflection in daylight. They and ε are means over polarisations. The film is free-standing and has that mean ε, and the sunlight is AM1.5G. The sphere is far smaller than the wavelength, and a value for a range is a mean over photon energy.", "r²SCAN misplaces the f levels of La, so the transitions from or to them are unreliable.", "The lowest plasmon is taken as the first energy at which ε₁ rises through zero with an ε₂ under 2, or under 5 if that zero is sharp. The strongest peak of energy loss can lie far higher. Over 8 eV ε₁ often grazes zero, so the plasmon can be many eV wide, and another zero could have counted. Its energy hasn't been tested against measurement."], "values": {"unscreened_plasma_energy_of_free_electrons_eV": 2.78, "least_unscreened_plasma_energy_over_polarisations_eV": 2.31, "polarisation_of_plasmon_and_onset": "across c", "lowest_plasmon_eV": 11.78, "interband_onset_eV": null, "reflectance_percent": {"450 nm": 56, "550 nm": 58, "633 nm": 61, "650 nm": 61}, "permittivity_at_633_nm": {"ε1": -2.2, "ε2": 26}, "interband_ε2": {"0.5 eV": 83, "0.75 eV": 48, "1 eV": 31, "1.25 eV": 33, "1.5 eV": 34, "2 eV": 25, "3 eV": 15, "5 eV": 8.3}, "plasmonic_quality_−ε1/ε2_at_633_nm": 0.08, "colour_CIELAB": {"L*": 81, "a*": 1, "b*": 3, "C*": 3}, "sunlight_absorbed_by_an_opaque_piece_percent": 40, "daylight_through_a_10_nm_film_percent": 20, "width_of_hyperbolic_range_eV": 0.0, "absorption_of_a_small_sphere_in_water_um2_per_um3": {"400 to 700 nm": 13, "700 to 1350 nm": 4.2}, "mean_interband_ε2_from_800_to_2500_nm": 43}, "structure": {"cell": {"a": 5.462, "c": 26.929}, "sites": [["La", "3a", 0, 0, 0], ["La", "6c", 0, 0, 0.1394], ["Pt", "3b", 0, 0, 0.5], ["Pt", "6c", 0, 0, 0.3325], ["Pt", "18h", 0.1654, 0.8346, 0.2494]], "relaxed_in": "r²SCAN", "starting_structure": "a calculated one from the Alexandria database"}, "ground_state": {"method": "r²SCAN", "program": "dft", "energy_above_hull_meV_per_atom": 8, "magnetic_order": "none"}, "notes_on_the_results": {"notes": ["The free electrons' plasma energy is 2.78 eV (3.0 across c and 2.3 along c). The plasmon is given for light polarised across c, where the crystal conducts best. That polarisation's ε₁ first rises through zero at 1.10 eV, but with an ε₂ of 28 that is too damped to count as a plasmon. The lowest zero that is sharp, or has little loss, is the plasmon at 11.78 eV.", "For light polarised across c, the ε₂ of the transitions between bands is already over 1 at 0.3 eV, the lowest energy that is looked at, so no onset is given. A clear window, in which it stays under 1 just above the plasmon, is looked for only where the plasmon lies under 5 eV.", "At 633 nm, by axis, ε is 4.5 + 27i across c and −16 + 24i along c. Depending on the polarisation, it reflects 56% across c and 70% along c, a contrast of 15 points by the unrounded values.", "The absorption of a small sphere of it in water has no strong, clear peak between 0.5 and 5 eV, but rises to 60 μm² per μm³ by 5 eV. The sphere's plasmon needs ε₁ near −3.5 and a small ε₂.", "From 1.43 eV to 2.49 eV, ε₁ is negative for one polarisation and positive for another, and that is the widest of several such stretches. But to count as hyperbolic it has to be larger in size than ε₂ in both, and no such range is 0.05 eV wide. Within that stretch it comes nearest at 1.64 eV, where ε is 8.1 + 26i across c and −14 + 44i along c."]}, "run_times": {"this_property": ["r²SCAN single point with independent-particle optics (12 atoms, 256 k-points, 247 bands, k·p interpolation between the k-points): 3.0 min on 4 vCPUs (AMD EPYC)."]}}